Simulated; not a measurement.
{"material": "Im-3m Cr(110) on Fm-3m ScB₁₂(110)", "family": "joints between two conductors", "design": {"substrate": "ScB12", "film": "Cr", "fit": 1}, "method": "One abrupt interface between two stoichiometric slabs in vacuum, at 0 K, with the film strained to the substrate. Indices are on the axes of each space group's standard setting. Each crystal was relaxed beforehand in r²SCAN+rVV10 in VASP. The learned potential PET-MAD ranked its faces and endings, and with D3 chose the arrangement, and but for magnetic metals and some other magnets set the film's thinning and inner displacements and each slab's far face, which DFT holds as they are. r²SCAN+rVV10 in our DFT code (PAW, 480 eV, dipole correction) relaxed up to 6 Å on each side of the interface, and the same atoms of each slab alone, for up to three pairs of endings. The values are those of the pair with the highest work of separation less the cost of its two cuts, which is the potential's less what the bare slabs gain in DFT.", "check_against_measurements": {"summary": "The works were compared with published values for 30 pairs. The 6 pairs of solid elements, whose values rest on estimated surface energies, were 0.27 J/m² off (root mean square), but the 24 of a metal on a carbide, nitride or boride, mostly measured as liquid drops and then raised by 28% (the median by which the solid metals' calculated surface energies exceed their liquids' measured surface tensions), were 1.3 J/m² too high on average, and their differences hardly beat predicting none (1.15 against 1.26 J/m²). The work functions of 41 faces, nearly all of elements, were 0.31 eV off, and 0.11 eV too low on average. Works between other compounds, and the distance, are unchecked. About a fifth of the library was added after this comparison: most of its magnets, ordered alloys and semimetals, every crystal of over 24 atoms, and those with Pr, Nd or a noble gas.", "properties": {"work of separation": {"bar": "missed, with an error in a change of 1.18 J/m², against a bar of 0.45 and 1.44 for predicting no change", "least_change_taken_as_resolved": "1.45 J/m²"}, "contact potential": {"bar": "missed, with an error in a change of 0.41 eV, against a bar of 0.30 and 0.82 for predicting no change", "least_change_taken_as_resolved": "0.45 eV"}}}, "warnings": ["r²SCAN makes chromium's moments several times too large, and its real order is a spin-density wave, so these values needn't be real chromium's.", "Chromium's calculated lattice constant is 2.3% over the measured one, so the strains aren't real chromium's.", "Nothing tests how far the two crystals would react in time, or whether this interface could be grown. Other faces, endings or oxygen contents can give very different values."], "caution": "Some of these results are doubtful; see the notes after them.", "substrate": {"formula": "ScB12", "space_group": "Fm-3m", "lattice_lengths_A": [7.398, 7.398, 7.398], "face": "(110)", "cells_in_the_ending": 1, "outer_planes_before_relaxing": "B₅, B₅ at 0.9 Å, ScB₂ at 1.8 Å, B₅ at 2.6 Å", "on_the_relaxed_bare_face": "each element's outermost atom lies at a depth of 0.0 Å for B and 1.6 Å for Sc", "bare_work_function_eV": 5.35}, "film": {"formula": "Cr", "space_group": "Im-3m", "lattice_lengths_A": [2.951, 2.951, 2.951], "face": "(110)", "cells_in_the_ending": 1, "outer_planes_before_relaxing": "Cr₂, Cr₂ at 2.1 Å", "space_group_note": "The group is that without the spins. The cell was relaxed in a magnetic order of lower symmetry.", "note": "The lattice lengths are the unstrained crystal's, and the bare levels the strained film's.", "bare_work_function_eV": 4.6}, "fit": "3 cells of Cr(110) on 1 of ScB₁₂(110), with [1-11] along [1-10], in 38.7 Å² and 88 atoms; the film is strained by +2.4% and +2.4% in the plane and −2.6% along its normal", "values": {"work_of_separation_J_per_m2": 4.69, "shortest_distance_across_A": 2.06, "contact_potential_eV": -0.75}, "standard_errors": {}, "definitions": {"work_of_separation_J_per_m2": "The energy to part the interface into two relaxed slabs, with the film still strained.", "shortest_distance_across_A": "The shortest distance between an atom of the substrate and one of the film.", "contact_potential_eV": "The film's work function less the substrate's, on the bare faces that join."}, "search": ["the learned potential PET-MAD, with D3's dispersion, relaxed 32 placings of 2 pairs of endings, and has a work of separation of 6.33 J/m² for this one", "ScB₁₂ ends, before relaxing and in one cell of its face, in B₅, B₅ at 0.9 Å, ScB₂ at 1.8 Å, B₅ at 2.6 Å", "Cr ends, before relaxing and in one cell of its face, in Cr₂, Cr₂ at 2.1 Å", "the potential has no spin, and was given V in place of Cr", "in the search, magnetic Cr kept its bulk's structure throughout"], "other_endings": ["in the same DFT with ScB₁₂ ending in ScB₂, B₅ at 0.9 Å, B₅ at 1.7 Å, ScB₂ at 2.6 Å, which ranks 0.97 J/m² behind: contact potential +0.68 eV and work of separation 3.99 J/m², with a bare work function of 3.92 eV for ScB₁₂ and Cr–B nearest across (its joined cell's furthest atom, of Sc, moved 0.57 Å)"], "bonding": "shortest distance across 2.06 Å (Cr–B, the film's atom first); contacts within 1.17 times their covalent radii and 0.7 Å of both atoms' shortest: Cr–B 46.5 per nm² at 2.06–2.57 Å", "magnetism": ["bulk Cr is antiferromagnetic, with 2.7 µB on Cr, which came lowest from 3 collinear starts in VASP's r²SCAN before it was relaxed, by 293 meV for each magnetic atom; longer and non-collinear orders weren't tried, and the real crystal's may differ", "in our DFT code's spheres, which differ from VASP's, its magnetic atoms nearest the interface have 2.1 to 2.7 µB on Cr, against 3.1 µB on Cr at the bare face; inside the slab they have 2.6 µB on Cr", "Cr's cells are counted as magnetic ones, and its slab's moments needn't cancel", "with spins started as in the bulk, the joined cell has −0.6 µB, and its parts 0.0"], "moments_of_the_structures_atoms_bohr_magnetons": [-0.0, -0.0, -0.0, -0.03, -0.0, -0.0, -0.0, -0.0, 0.0, -0.0, 0.0, -0.0, -0.0, -0.01, -0.0, 0.0, -0.0, -0.01, -0.0, -0.01, -0.0, 0.0, -0.0, 0.0, -0.0, 0.0, 0.01, -0.0, -0.0, 0.0, -0.0, 0.0, -0.0, 0.0, 0.01, 0.01, -0.01, -0.0, -0.02, -0.04, -0.0, -0.0, -0.0, 0.02, 0.01, 0.0, -0.01, 0.02, 0.03, -0.04, -0.05, 0.04, 3.1, -3.1, 2.59, -2.59, 2.58, -2.58, 2.61, -2.6, 2.49, -2.58, 2.17, -2.5, 3.1, -3.1, 2.59, -2.59, 2.58, -2.59, 2.6, -2.61, 2.52, -2.66, 2.42, -2.44, 3.1, -3.1, 2.59, -2.59, 2.58, -2.59, 2.62, -2.6, 2.46, -2.63, 2.67, -2.1], "structure": {"cell_A": [[5.231, 0.0, 0.0], [0.0, 7.398, 0.0], [0.0, 0.0, 34.56]], "symbols": "Sc B B B B B B B B B B B B Sc B B B B B B B B B B B B Sc B B B B B B B B B B B B Sc B B B B B B B B B B B B Cr Cr Cr Cr Cr Cr Cr Cr Cr Cr Cr Cr Cr Cr Cr Cr Cr Cr Cr Cr Cr Cr Cr Cr Cr Cr Cr Cr Cr Cr Cr Cr Cr Cr Cr Cr", "substrate_atoms": 52, "positions_from_the_learned_potential_A": [[0.18, 0.0, 6.82], [2.05, 3.7, 6.82], [3.66, 3.7, 6.9], [2.35, 0.0, 7.49], [4.5, 2.27, 7.26], [0.92, 4.82, 7.37], [4.5, 5.14, 7.26], [0.92, 2.59, 7.37], [3.62, 1.01, 8.08], [1.84, 6.0, 8.27], [3.62, 6.39, 8.08], [1.84, 1.4, 8.27], [4.91, 3.7, 8.19], [2.58, 3.7, 9.32], [4.51, 0.0, 9.18], [1.0, 0.0, 9.13], [5.1, 3.7, 9.91], [1.77, 6.07, 10.01], [3.52, 1.26, 9.94], [1.77, 1.33, 10.01], [3.52, 6.14, 9.94], [0.87, 4.9, 10.81], [4.35, 2.42, 10.84], [0.88, 2.5, 10.81], [4.34, 4.98, 10.83], [2.59, 0.0, 10.84], [0.08, 7.38, 11.58], [1.69, 3.7, 11.79], [3.39, 3.7, 11.66], [2.78, 0.01, 12.57], [4.22, 2.55, 12.65], [0.77, 5.04, 12.54], [4.24, 4.86, 12.64], [0.75, 2.36, 12.52], [3.34, 1.39, 13.59], [1.65, 6.25, 13.36], [3.39, 6.04, 13.55], [1.63, 1.14, 13.31], [0.06, 3.69, 13.43], [2.53, 3.75, 14.14], [4.36, 7.39, 14.14], [0.82, 0.02, 14.37], [5.07, 3.67, 15.12], [1.75, 6.05, 15.1], [3.61, 0.99, 15.31], [1.85, 1.43, 15.03], [3.54, 6.38, 15.33], [0.99, 4.72, 15.98], [4.59, 2.23, 16.09], [1.13, 2.75, 15.93], [4.33, 4.93, 15.96], [2.27, 0.06, 16.0], [0.87, 4.89, 27.74], [5.23, 7.36, 27.74], [4.35, 6.13, 25.71], [1.74, 6.13, 25.71], [0.87, 4.89, 23.68], [5.23, 7.36, 23.68], [4.35, 6.13, 21.64], [1.74, 6.13, 21.64], [0.87, 4.89, 19.61], [5.23, 7.36, 19.61], [4.35, 6.13, 17.58], [1.74, 6.13, 17.58], [2.61, 7.36, 27.74], [1.74, 2.43, 27.74], [0.87, 1.2, 25.71], [3.48, 1.2, 25.71], [2.61, 7.36, 23.68], [1.74, 2.43, 23.68], [0.87, 1.2, 21.64], [3.48, 1.2, 21.64], [2.61, 7.36, 19.61], [1.74, 2.43, 19.61], [0.87, 1.2, 17.58], [3.48, 1.2, 17.58], [4.35, 2.43, 27.74], [3.48, 4.89, 27.74], [2.61, 3.66, 25.71], [5.23, 3.66, 25.71], [4.35, 2.43, 23.68], [3.48, 4.89, 23.68], [2.61, 3.66, 21.64], [5.23, 3.66, 21.64], [4.35, 2.43, 19.61], [3.48, 4.89, 19.61], [2.61, 3.66, 17.58], [5.23, 3.66, 17.58]], "relaxed_positions_A": [[0.18, 0.0, 6.82], [2.05, 3.7, 6.82], [3.66, 3.7, 6.9], [2.35, 0.0, 7.49], [4.5, 2.27, 7.26], [0.92, 4.82, 7.37], [4.5, 5.14, 7.26], [0.92, 2.59, 7.37], [3.62, 1.01, 8.08], [1.84, 6.0, 8.27], [3.62, 6.39, 8.08], [1.84, 1.4, 8.27], [4.91, 3.7, 8.19], [2.58, 3.7, 9.32], [4.51, 0.0, 9.18], [1.0, 0.0, 9.13], [5.1, 3.7, 9.91], [1.77, 6.07, 10.01], [3.52, 1.26, 9.94], [1.77, 1.33, 10.01], [3.52, 6.14, 9.94], [0.87, 4.9, 10.81], [4.35, 2.42, 10.84], [0.88, 2.5, 10.81], [4.34, 4.98, 10.83], [2.59, 0.0, 10.84], [0.05, 7.38, 11.69], [1.77, 3.7, 11.75], [3.47, 3.7, 11.74], [2.55, 0.01, 12.57], [4.29, 2.4, 12.6], [0.87, 4.93, 12.6], [4.33, 5.01, 12.58], [0.83, 2.46, 12.56], [3.45, 1.26, 13.53], [1.74, 6.1, 13.44], [3.51, 6.18, 13.48], [1.69, 1.28, 13.38], [-0.12, 3.69, 13.41], [2.6, 3.74, 14.14], [4.48, 7.39, 14.3], [0.93, 0.03, 14.42], [5.01, 3.67, 15.07], [1.76, 6.02, 15.19], [3.61, 1.02, 15.35], [1.84, 1.47, 15.08], [3.56, 6.37, 15.37], [0.92, 4.68, 15.99], [4.56, 2.28, 16.11], [1.03, 2.79, 15.93], [4.32, 4.91, 15.99], [2.24, 0.07, 16.0], [0.91, 4.88, 27.9], [5.27, 7.35, 27.9], [4.4, 6.11, 25.87], [1.78, 6.11, 25.87], [0.91, 4.88, 23.84], [5.27, 7.35, 23.84], [4.4, 6.11, 21.77], [1.78, 6.11, 21.77], [0.92, 4.88, 19.72], [5.28, 7.36, 19.7], [4.46, 6.09, 17.67], [1.76, 6.1, 17.64], [2.65, 7.35, 27.9], [1.78, 2.41, 27.9], [0.91, 1.18, 25.87], [3.52, 1.18, 25.87], [2.65, 7.35, 23.84], [1.78, 2.41, 23.84], [0.91, 1.18, 21.77], [3.52, 1.18, 21.77], [2.65, 7.34, 19.7], [1.78, 2.41, 19.68], [0.91, 1.21, 17.61], [3.53, 1.17, 17.67], [4.4, 2.41, 27.9], [3.52, 4.88, 27.9], [2.65, 3.65, 25.87], [5.27, 3.65, 25.87], [4.4, 2.41, 23.84], [3.52, 4.88, 23.84], [2.65, 3.64, 21.77], [5.27, 3.65, 21.77], [4.39, 2.42, 19.71], [3.52, 4.88, 19.7], [2.67, 3.64, 17.49], [5.25, 3.67, 17.75]], "largest_force_eV_per_A": 0.067}, "notes_on_the_results": {"warnings": ["ScB₁₂ has few states at its Fermi level, which its faces, strain or doping can therefore move, and it's calculated without spin–orbit coupling."]}, "run_times": ["structure search with the learned potential PET-MAD and D3 (88 atoms): 279 s on 16 vCPUs (AMD EPYC).", "r²SCAN+rVV10 relaxation of a slab in our DFT code, 5 runs (36 to 88 atoms): 36 to 694 s each on 16 vCPUs (AMD EPYC, Intel Xeon).", "r²SCAN+rVV10 single point of a slab in our DFT code, 3 runs (36 to 88 atoms): 79 to 533 s each on 60 vCPUs (Intel Xeon).", "r²SCAN+rVV10 single point of a slab in our DFT code, 2 runs (52 atoms): 73 to 96 s each on 16 vCPUs (AMD EPYC, Intel Xeon)."]}